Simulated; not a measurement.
{"material": "amorphous SiO₂/largely crystalline HfO₂ with an oxide layer of 50% Mg and 50% Nb", "family": "dipole layers between amorphous silica and largely crystalline hafnia", "design": {"dopant": "Nb", "codopant": "Mg", "share": 50}, "added_cations_1e14_per_cm2": {"Mg": 3.63, "Nb": 3.63}, "method": "Learned potentials made this structure. NEP89 quenched the two films, and PET-MAD relaxed them, and then, with every mass set to 25 u, melted the middle of the stack at 5000 K, held it at 3200 K for 4.5 ps, cooled it to 1400 K in 9 ps and then to 100 K, and relaxed it. r²SCAN at 500 eV (PAW, Γ point, dipole correction) then relaxed it for up to 12 steps, towards 0.12 eV/Å. Atoms tagged 0 stayed where the potentials put them, and those tagged 2 moved as one body. The undoped stacks' and crystalline oxides' values were calculated beforehand in the DFT code, with the same PAW files. A threshold shift is the vacuum step of a blank, which is the same stack with a layer of HfO₂, less this stack's.", "check_against_measurements": "This method missed its check: for six elements, differences between mean shifts were 0.32 V off, where 0.25 was allowed and predicting no change gives 0.44. That supports a large change's direction, and not its size. The other quantities are unchecked. No measured shift was compared for Nb.", "limits": "There is no silicon channel, gate metal or fixed charge, and the layer was put at the interface by hand. The potentials have no explicit long-range electrostatics. PET-MAD's energies favour large dipoles more than r²SCAN's do, so it probably exaggerates differences between layers. The slab's free faces can set its gap. The melt's height is fixed by an assumed volume for each oxide, which the added thickness mostly repeats.", "note": "This is one small glass. Its step scatters from glass to glass by 0.6 to 1.2 V, depending on the layer, so only the mean of many is a prediction. A state's shares are as the DFT code divides it among the atoms, and another division would give other shares.", "zero_of_the_shifts": "The blank only adds HfO₂ to HfO₂, which should shift nothing, yet its vacuum step lies 0.26 ± 0.05 V from that of the stack with no layer, for an unknown cause. So the zero of these shifts is unsure by about that much, and those from the blank were mostly more negative than the measured ones. This layer's mean shift is negative from the blank and positive from the stack with no layer, so the calculation doesn't show which way it moves a threshold.", "threshold_shift_of_all_cells_V": {"mean": -0.062, "standard_error": 0.082, "cells": 128, "mean_from_the_stack_with_no_layer": 0.203}, "r2SCAN": {"vacuum_step_hafnia_less_silica_eV": -1.673, "slab_gap_eV": 3.614, "highest_filled_state_shares": {"Si": 0.01, "O": 0.95, "Hf": 0.01, "Mg": 0.01, "Nb": 0.03}, "lowest_empty_state_shares": {"Si": 0.0, "O": 0.37, "Hf": 0.08, "Mg": 0.01, "Nb": 0.54}, "threshold_shift_V": 0.425, "largest_force_left_eV_per_angstrom": 0.105, "dopants": {"Mg": {"effective_coordination_number": 3.99, "oxygen_bond_angstrom": 2.02, "share_of_its_oxygens_on_Si": 0.23, "share_of_its_oxygens_on_Hf": 0.38}, "Nb": {"effective_coordination_number": 4.46, "oxygen_bond_angstrom": 1.908, "share_of_its_oxygens_on_Si": 0.26, "share_of_its_oxygens_on_Hf": 0.47}}, "Si_O_Si_bridges": 44, "oxygens_on_one_Si": 8, "O_O_bonds": 0}, "structure_from_the_learned_potentials": {"cell_angstrom": [10.5, 10.5, 29.0], "elements": "Si O O O O O O Si O Si O O Si O Si Si O O O O O O O Si O Si Si Si O Si O O Si O Si O O O Si Si O O O O O O Si Si O O O O O O Si Si O O O O O Si Si O O O O Si O Si O Si Hf O O Hf O O Hf Hf Hf O O Hf O O Hf O O O O O O Hf Hf O O Hf O O O O O O O O Hf O O Hf O O Hf Hf O O Hf O O O O O O Hf O Hf O O O Hf O O O Hf Hf Hf Hf O O O O O Hf Hf Mg O Mg O O Mg Nb O O Nb O O Mg O O Nb Nb O O O O O", "tags": "1110101010101110100110010101011000111110100101100001110011010011010000012111122211122211212122121112111211122212212212112221211112122121212122221111111111111111111111", "positions_angstrom": [[8.478, 3.424, 11.649], [4.051, 9.186, 17.986], [2.007, 6.757, 11.085], [4.388, 4.452, 6.157], [9.858, 2.6, 11.549], [7.135, 4.186, 6.09], [1.752, 1.532, 12.166], [8.097, 5.47, 6.465], [4.053, 0.333, 11.621], [2.338, 1.19, 5.901], [6.057, 1.233, 9.901], [5.652, 2.505, 7.534], [5.368, 7.761, 9.758], [7.805, 6.273, 10.152], [6.118, 7.425, 14.498], [0.326, 8.301, 8.526], [6.758, 8.57, 10.135], [5.387, 7.601, 8.134], [7.51, 8.94, 7.068], [1.942, 9.344, 11.742], [2.026, 6.43, 13.688], [2.685, 3.723, 7.869], [7.8, 0.941, 7.658], [0.966, 2.754, 11.396], [9.202, 10.196, 5.512], [4.602, 1.486, 10.638], [0.176, 9.542, 5.844], [2.177, 5.643, 12.282], [9.549, 5.746, 5.764], [2.646, 0.148, 12.471], [6.962, 6.128, 14.886], [5.148, 8.707, 5.873], [6.307, 1.23, 8.306], [0.181, 9.492, 7.458], [2.438, 8.265, 10.657], [4.798, 2.726, 11.659], [9.44, 8.268, 9.376], [5.311, 7.163, 13.077], [7.428, 5.007, 9.216], [5.132, 10.328, 6.129], [6.106, 4.692, 12.664], [1.743, 5.409, 5.929], [5.978, 4.854, 8.371], [1.348, 4.26, 11.962], [0.517, 6.892, 7.736], [3.559, 1.829, 9.468], [5.904, 3.075, 12.759], [0.481, 6.482, 6.162], [0.49, 7.967, 5.376], [2.345, 2.781, 5.444], [3.814, 0.568, 5.584], [4.006, 8.456, 10.264], [1.647, 8.626, 9.318], [7.344, 2.462, 12.344], [2.765, 4.144, 6.299], [6.256, 7.944, 6.804], [7.832, 3.757, 10.163], [5.33, 6.338, 10.578], [8.501, 5.274, 8.041], [2.882, 10.148, 13.965], [6.557, 0.323, 5.466], [7.849, 10.387, 6.397], [5.132, 5.862, 12.114], [8.767, 8.028, 11.811], [1.267, 0.123, 5.272], [1.174, 2.638, 9.766], [5.297, 0.058, 7.755], [2.272, 2.344, 8.614], [1.971, 1.234, 7.485], [5.749, 4.013, 6.98], [7.004, 6.656, 6.185], [8.203, 7.814, 10.301], [9.891, 2.308, 23.293], [1.423, 9.585, 17.954], [6.978, 4.061, 20.038], [0.276, 5.744, 19.576], [9.37, 9.49, 18.101], [3.493, 4.057, 23.72], [2.05, 7.556, 22.198], [4.641, 5.805, 23.286], [2.943, 4.194, 18.268], [6.654, 2.31, 18.165], [4.371, 3.48, 16.922], [9.889, 5.807, 23.302], [5.891, 5.806, 21.701], [5.933, 0.555, 23.667], [0.349, 2.316, 19.545], [4.41, 3.994, 19.678], [8.741, 7.558, 23.728], [9.307, 7.744, 16.488], [8.744, 0.564, 23.728], [1.766, 0.521, 20.027], [8.742, 4.056, 23.723], [4.64, 9.303, 23.292], [0.267, 9.437, 19.686], [0.64, 9.301, 21.716], [6.976, 0.531, 20.017], [8.124, 4.082, 18.295], [6.883, 5.916, 18.129], [0.684, 4.059, 23.666], [6.978, 7.621, 20.054], [4.5, 0.949, 16.775], [1.753, 4.072, 20.023], [3.168, 9.304, 21.904], [1.742, 7.61, 19.923], [0.001, 8.388, 14.393], [2.87, 7.518, 18.235], [8.42, 2.308, 21.904], [0.684, 0.557, 23.666], [7.306, 7.558, 22.195], [10.141, 0.177, 15.841], [3.492, 7.555, 23.719], [9.891, 9.307, 23.303], [5.54, 5.878, 19.572], [8.419, 9.31, 21.917], [3.165, 5.806, 21.903], [8.113, 0.642, 18.279], [0.647, 2.306, 21.711], [9.681, 0.653, 19.875], [6.794, 9.213, 17.987], [0.639, 5.81, 21.714], [3.171, 2.304, 21.91], [5.934, 4.062, 23.667], [5.544, 2.338, 19.768], [3.493, 0.554, 23.723], [5.55, 9.23, 19.599], [7.152, 0.814, 16.226], [9.847, 5.377, 15.175], [1.943, 2.318, 18.07], [7.307, 0.558, 22.2], [1.576, 5.712, 17.993], [8.418, 5.809, 21.913], [5.932, 7.552, 23.662], [8.27, 7.489, 18.283], [7.304, 4.059, 22.194], [3.005, 0.511, 18.169], [4.639, 2.306, 23.299], [9.721, 7.578, 19.732], [5.893, 2.312, 21.716], [9.716, 3.988, 19.828], [0.683, 7.558, 23.676], [5.894, 9.302, 21.709], [2.055, 4.055, 22.194], [2.056, 0.554, 22.196], [3.095, 8.29, 14.549], [8.87, 2.942, 14.596], [5.6, 9.777, 16.432], [1.871, 7.875, 16.204], [5.588, 2.638, 14.304], [0.764, 6.586, 15.096], [8.927, 8.856, 13.469], [9.278, 2.311, 18.007], [9.332, 5.695, 18.101], [8.365, 4.658, 14.534], [3.709, 5.163, 12.233], [8.94, 0.097, 13.292], [8.687, 1.134, 14.948], [7.226, 3.826, 16.326], [7.25, 8.629, 14.319], [5.78, 2.49, 16.217], [0.131, 9.053, 16.412], [8.698, 4.734, 12.602], [4.414, 0.668, 19.606], [4.42, 7.576, 19.859], [4.076, 5.937, 18.044], [4.98, 8.156, 15.406]]}, "structure_after_r2SCAN": {"cell_angstrom": [10.5, 10.5, 29.0], "elements": "Si O O O O O O Si O Si O O Si O Si Si O O O O O O O Si O Si Si Si O Si O O Si O Si O O O Si Si O O O O O O Si Si O O O O O O Si Si O O O O O Si Si O O O O Si O Si O Si Hf O O Hf O O Hf Hf Hf O O Hf O O Hf O O O O O O Hf Hf O O Hf O O O O O O O O Hf O O Hf O O Hf Hf O O Hf O O O O O O Hf O Hf O O O Hf O O O Hf Hf Hf Hf O O O O O Hf Hf Mg O Mg O O Mg Nb O O Nb O O Mg O O Nb Nb O O O O O", "tags": "1110101010101110100110010101011000111110100101100001110011010011010000012111122211122211212122121112111211122212212212112221211112122121212122221111111111111111111111", "positions_angstrom": [[8.524, 3.647, 11.659], [3.734, 9.826, 17.698], [2.2, 6.993, 11.162], [4.388, 4.452, 6.157], [9.897, 2.812, 11.594], [7.135, 4.186, 6.09], [1.817, 1.796, 12.18], [8.097, 5.47, 6.465], [4.192, 0.673, 11.789], [2.338, 1.19, 5.901], [6.091, 1.272, 9.899], [5.652, 2.505, 7.534], [5.342, 7.918, 9.72], [7.664, 6.363, 10.089], [6.018, 7.93, 14.34], [0.326, 8.301, 8.526], [6.749, 8.698, 10.073], [5.387, 7.601, 8.134], [7.51, 8.94, 7.068], [2.095, 9.624, 11.721], [1.914, 6.665, 13.714], [2.685, 3.723, 7.869], [7.8, 0.941, 7.658], [1.0, 2.966, 11.379], [9.202, 10.196, 5.512], [4.662, 1.662, 10.606], [0.176, 9.542, 5.844], [2.193, 5.856, 12.343], [9.549, 5.746, 5.764], [2.719, 0.441, 12.5], [7.044, 6.74, 14.633], [5.148, 8.707, 5.873], [6.307, 1.23, 8.306], [0.181, 9.492, 7.458], [2.513, 8.498, 10.652], [4.922, 3.087, 11.346], [9.434, 8.25, 9.372], [5.197, 7.525, 12.959], [7.408, 5.05, 9.198], [5.132, 10.328, 6.129], [6.158, 5.022, 12.593], [1.743, 5.409, 5.929], [5.978, 4.854, 8.371], [1.391, 4.491, 11.884], [0.517, 6.892, 7.736], [3.549, 1.797, 9.461], [5.863, 3.417, 12.599], [0.481, 6.482, 6.162], [0.49, 7.967, 5.376], [2.345, 2.781, 5.444], [3.814, 0.568, 5.584], [4.039, 8.76, 10.159], [1.597, 8.698, 9.365], [7.35, 2.742, 12.44], [2.765, 4.144, 6.299], [6.256, 7.944, 6.804], [7.839, 3.836, 10.175], [5.165, 6.526, 10.561], [8.501, 5.274, 8.041], [2.863, 10.471, 14.013], [6.557, 0.323, 5.466], [7.849, 10.387, 6.397], [5.073, 6.14, 12.12], [8.625, 8.08, 11.808], [1.267, 0.123, 5.272], [1.187, 2.722, 9.762], [5.297, 0.058, 7.755], [2.272, 2.344, 8.614], [1.971, 1.234, 7.485], [5.749, 4.013, 6.98], [7.004, 6.656, 6.185], [8.153, 7.877, 10.268], [9.539, 2.969, 22.987], [1.1, 10.284, 17.613], [6.652, 4.706, 19.731], [-0.042, 6.394, 19.276], [9.068, 10.139, 17.764], [3.141, 4.718, 23.414], [1.699, 8.217, 21.892], [4.29, 6.466, 22.98], [2.631, 4.817, 17.978], [6.376, 2.937, 17.873], [4.1, 4.08, 16.682], [9.537, 6.468, 22.996], [5.539, 6.467, 21.395], [5.581, 1.216, 23.361], [0.025, 2.958, 19.234], [4.081, 4.626, 19.4], [8.389, 8.22, 23.422], [9.066, 8.313, 16.22], [8.393, 1.225, 23.422], [1.438, 1.168, 19.723], [8.39, 4.717, 23.417], [4.288, 9.964, 22.986], [-0.052, 10.093, 19.361], [0.289, 9.962, 21.41], [6.65, 1.176, 19.71], [7.832, 4.719, 18.007], [6.568, 6.555, 17.825], [0.332, 4.72, 23.36], [6.655, 8.273, 19.751], [4.233, 1.552, 16.508], [1.425, 4.726, 19.725], [2.817, 9.965, 21.598], [1.411, 8.268, 19.62], [-0.109, 8.791, 14.166], [2.586, 8.135, 17.966], [8.068, 2.97, 21.598], [0.333, 1.218, 23.36], [6.954, 8.219, 21.888], [9.725, 0.616, 15.339], [3.141, 8.216, 23.412], [9.54, 9.968, 22.997], [5.227, 6.514, 19.265], [8.067, 9.971, 21.611], [2.813, 6.467, 21.597], [7.809, 1.273, 17.958], [0.296, 2.967, 21.404], [9.353, 1.294, 19.574], [6.484, 9.86, 17.69], [0.287, 6.471, 21.408], [2.82, 2.966, 21.603], [5.582, 4.723, 23.36], [5.227, 2.986, 19.46], [3.142, 1.215, 23.416], [5.23, 9.888, 19.288], [6.863, 1.407, 15.925], [9.719, 5.768, 15.169], [1.643, 2.955, 17.774], [6.955, 1.22, 21.894], [1.254, 6.33, 17.691], [8.066, 6.47, 21.607], [5.581, 8.213, 23.356], [7.954, 8.138, 17.992], [6.952, 4.72, 21.888], [2.693, 1.15, 17.861], [4.288, 2.967, 22.993], [9.399, 8.245, 19.428], [5.542, 2.973, 21.41], [9.392, 4.63, 19.537], [0.331, 8.219, 23.37], [5.542, 9.963, 21.403], [1.703, 4.716, 21.888], [1.704, 1.216, 21.889], [2.957, 8.569, 14.447], [8.79, 3.353, 14.579], [5.285, 10.34, 16.098], [1.666, 8.419, 16.026], [5.308, 3.0, 14.06], [0.587, 7.021, 15.044], [8.74, 9.181, 13.309], [8.989, 2.949, 17.722], [9.006, 6.342, 17.846], [8.285, 5.064, 14.414], [3.724, 5.352, 12.458], [8.786, 0.356, 12.83], [8.242, 1.57, 14.382], [6.952, 4.422, 16.01], [6.99, 9.257, 14.118], [5.493, 3.051, 15.974], [-0.133, 9.637, 16.086], [8.74, 5.022, 12.485], [4.085, 1.331, 19.304], [4.114, 8.218, 19.559], [3.77, 6.551, 17.758], [4.835, 8.53, 15.28]]}, "run_times": ["melt and quench of 2 cells with the learned potential PET-MAD, 64 runs (166 atoms): 3,460 to 5,289 s each on 4 vCPUs (AMD EPYC).", "r²SCAN relaxation, 128 runs (166 atoms): 103 to 1,461 s each on 16 vCPUs (AMD EPYC, Intel Xeon).", "HSE06 single point, 4 runs (166 atoms): 423 to 511 s each on 16 vCPUs (AMD EPYC)."]}